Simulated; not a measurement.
{"formula": "SmMgGa", "space_group": "P-62m", "property": "Seebeck coefficient against doping and temperature", "of": {"carriers": "electrons"}, "method": {"name": "Boltzmann equation at a constant relaxation time, on r²SCAN's bands with spin–orbit coupling", "program": "VASP 6.6.1 and BoltzTraP2 26.3.1", "known_error": "In our tests on six undoped semimetals at 300 K, it had the wrong sign in four, and missed the measured coefficients by 9 to 177 μV/K. In later tests with our DFT code on ScAs and WSi₂, whose bands overlap by over 1 eV, it had the right signs, and missed their small coefficients by up to 7 μV/K. Our only test on a doped crystal whose bands overlap by over 0.1 eV in r²SCAN was Cu₃SbSe₄, which is really a semiconductor, and there it missed measured coefficients by up to 340 μV/K."}, "notes": ["The bands are VASP's, with its own PAW files, since our DFT code can't give spin–orbit coupling with the PAW files that we made to hold 4f in the core. So their gap without the coupling can differ from the ground state's.", "BoltzTraP2 interpolated the bands from 511 k-points that symmetry leaves distinct, and misses further points near the edges by about 2 meV.", "Each mass is that of one parabolic band with as many electrons and the same conductivity or Seebeck coefficient. Those are of the electrons alone, and count the undoped crystal's own among them.", "The values without an axis are for grains of all orientations side by side.", "While one sign of carrier conducts, the coefficient depends on how the relaxation time changes with energy, and not on its length. The second set of values has scattering in proportion to the density of states, which in doped crystals missed measurements by more, nearly always falling short, and sometimes had the wrong sign. Among undoped semimetals it had the measured sign in CoSi, NbP, NbAs, TaAs and ScAs, but on r²SCAN's bands not in Fe₂VAl.", "Doping only moves the Fermi level in the static crystal's bands, which is crude at 10²¹ per cm³. Phonon drag and polarons are left out, and whether the crystal can be so doped or so heated isn't calculated.", "The remaining notes are on the crystal's structure and ground state.", "Sm is calculated as trivalent, with its 4f electrons held in the core, so their moment and levels are left out. Its PAW file is pslibrary's, regenerated with an added f projector that was set by agreement with VASP."], "caution": "Some of these results are doubtful; see the notes after them.", "values": {"net_doping_per_cm3": [1e+18, 1e+19, 1e+20, 1e+21], "seebeck_coefficient_microvolt_per_K": {"300 K": [-26, -27, -29, -36], "600 K": [-37, -38, -44, -61], "900 K": [-35, -36, -43, -71]}, "seebeck_coefficient_with_scattering_by_density_of_states_microvolt_per_K": {"300 K": [14, 15, 19, 17], "600 K": [11, 11, 16, 27], "900 K": [4, 5, 8, 24]}, "seebeck_coefficient_by_axis_microvolt_per_K": {"a": {"300 K": [-14, -15, -21, -63], "600 K": [-37, -38, -48, -92], "900 K": [-54, -54, -62, -99]}, "c": {"300 K": [-34, -34, -34, -17], "600 K": [-37, -38, -42, -36], "900 K": [-22, -22, -28, -46]}}, "conductivity_over_relaxation_time_1e18_per_ohm_m_s": {"300 K": [31, 31, 33, 57], "600 K": [33, 33, 35, 55], "900 K": [38, 38, 39, 54]}, "conductivity_over_relaxation_time_by_axis_1e18_per_ohm_m_s": {"a": {"300 K": [18, 18, 18, 35], "600 K": [20, 20, 21, 37], "900 K": [24, 25, 25, 38]}, "c": {"300 K": [57, 58, 63, 100], "600 K": [59, 59, 63, 91], "900 K": [66, 66, 67, 85]}}, "undoped_seebeck_coefficient_microvolt_per_K": {"300 K": -26, "600 K": -37, "900 K": -35}, "undoped_seebeck_coefficient_with_scattering_by_density_of_states_microvolt_per_K": {"300 K": 14, "600 K": 11, "900 K": 4}, "undoped_seebeck_coefficient_by_axis_microvolt_per_K": {"a": {"300 K": -14, "600 K": -37, "900 K": -54}, "c": {"300 K": -34, "600 K": -37, "900 K": -22}}, "undoped_conductivity_over_relaxation_time_1e18_per_ohm_m_s": {"300 K": 31, "600 K": 33, "900 K": 38}, "undoped_conductivity_over_relaxation_time_by_axis_1e18_per_ohm_m_s": {"a": {"300 K": 18, "600 K": 20, "900 K": 24}, "c": {"300 K": 57, "600 K": 59, "900 K": 66}}, "undoped_carriers_of_each_sign_per_cm3": {"300 K": 1.6e+20, "600 K": 2.3e+20, "900 K": 3.7e+20}, "fermi_level_above_the_conduction_band_bottom_eV": {"300 K": [0.12, 0.12, 0.14, 0.25], "600 K": [0.1, 0.1, 0.12, 0.23], "900 K": [0.08, 0.09, 0.1, 0.21]}, "conductivity_mass_in_electron_masses": {"300 K": [0.25, 0.26, 0.3, 0.56], "600 K": [0.37, 0.37, 0.4, 0.62], "900 K": [0.53, 0.53, 0.55, 0.72]}, "seebeck_mass_in_electron_masses": {"300 K": [0.78, 0.79, 0.88, 1.6], "600 K": [1.1, 1.1, 1.1, 1.6], "900 K": [1.3, 1.3, 1.4, 1.6]}, "highest_power_factor_over_relaxation_time_1e10_W_per_m_K2_s": {"300 K": 7.3, "600 K": 21, "900 K": 27}, "doping_at_that_power_factor_per_cm3": {"300 K": 1e+21, "600 K": 1e+21, "900 K": 1e+21}, "seebeck_coefficient_at_that_power_factor_microvolt_per_K": {"300 K": -36, "600 K": -61, "900 K": -71}, "overlap_of_these_bands_eV": 0.39}, "structure": {"cell": {"a": 7.37, "c": 4.483}, "sites": [["Sm", "3f", 0.4243, 0, 0], ["Mg", "3g", 0.7573, 0, 0.5], ["Ga", "1a", 0, 0, 0], ["Ga", "2d", "1/3", "2/3", 0.5]], "relaxed_in": "r²SCAN", "starting_structure": "a measured one from the Crystallography Open Database"}, "ground_state": {"method": "r²SCAN", "program": "our DFT code", "energy_above_hull_meV_per_atom": 0, "magnetic_order_without_4f_moments": "none"}, "notes_on_the_results": {"notes": ["The undoped crystal's own electrons and holes change the coefficient by 10 μV/K or more up to 10²¹ per cm³ at 300 K, up to 10²¹ at 600 K and up to 10²¹ at 900 K, and the second set's often at heavier doping and lower temperature too. Those values hang on the overlap, and on giving electrons and holes the same relaxation time. r²SCAN can close a real gap. In our DFT code and without spin–orbit coupling, HSE06 gives these bands no gap.", "The bands have an overlap of 0.39 eV, against an overlap of 0.38 eV without spin–orbit coupling. A narrow gap or an overlap can change much with the method, and these results with it. The 4f electrons of Sm are held in the core. That leaves out their moments, which would scatter the carriers, and their levels, which may lie in the gap and trap them.", "Within 0.3 eV of their bottom, the conduction bands have minima at a point near k = (0.23, 0.2, 0) (6 valleys), at a point near k = (0.5, 0, 0.26) (6 valleys, in one spin–orbit branch, 0.15 eV higher), at a point near k = (0.5, 0, 0.26) (6 valleys, in one spin–orbit branch, 0.18 eV higher) and at A (one valley, 0.29 eV higher). Here k is in the reciprocal axes of the conventional cell. Valleys with a barrier of under 15 meV between them count as one. Where the coupling parts the spins, a valley that is named for a point may lie beside it.", "If the real crystal has a gap, even HSE06 may leave it too narrow or closed, since the structure was relaxed without one, which can move the bonds that set it.", "The undoped values hang on the overlap, and the coefficient above all on the assumption that electrons and holes have the same relaxation time. At 300, 600 and 900 K the two sets disagree even in its sign, so the bands alone don't settle it.", "The highest power factor is sought among the dopings of 10¹⁷ to 10²¹ per cm³ that give the coefficient the carriers' own sign, and leave the Fermi level within 0.5 eV of the overlap. At 300, 600 and 900 K it is still rising at one of those limits. At 300, 600 and 900 K its coefficient is under 100 μV/K in size, so the carriers' own conduction of heat would leave a poor thermoelectric.", "The remaining notes are on the crystal's structure and ground state.", "Learned potentials relaxed some other structures of this formula and put them higher, and DFT didn't calculate them, so one may still be lower."]}, "run_times": {"this_property": ["VASP, r²SCAN single point, 2 runs (9 atoms): 64 s (36 k-points, light settings) and 6.8 min (324 k-points) on 4 vCPUs.", "VASP, r²SCAN single point with band energies (9 atoms, 243 k-points, bands at 304 k-points): 8.2 min on 16 vCPUs (AMD EPYC).", "VASP, r²SCAN+SOC single point with band energies, 4 runs (9 atoms, 324 k-points): from 25 min (bands at 25 k-points) to 59 min (bands at 248 k-points) on 16 vCPUs, summing to 2.8 h.", "BoltzTraP2, band interpolation and Boltzmann transport (9 atoms, 24 bands, 511 irreducible k-points): 29 s on 4 vCPUs (AMD EPYC).", "BoltzTraP2, band interpolation and search for valleys (9 atoms, 24 bands, 511 irreducible k-points): 20 s on 4 vCPUs (AMD EPYC).", "Together these used 47 vCPU-hours."]}}